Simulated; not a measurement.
{"formula": "Sc3Ga2Al", "space_group": "P4/mmm", "property": "plasma frequency and Fermi velocity", "method": {"name": "r²SCAN", "program": "The DFT code and BoltzTraP2 26.3.1", "known_error": "In our tests on 28 metals, its plasma frequencies missed the measured ones by 13% in the median and were mostly too high, most of all in the magnets Fe and FeSn, at 1.7 and 2.6 times the measured."}, "notes": ["BoltzTraP2 interpolated the bands from 429 irreducible k-points. The sums over the Fermi surface are at 300 K, without spin–orbit coupling. The plasma frequency is Drude's, unscreened. All electrons are taken to have one mean free path λ, which isn't calculated. Correlations that make electrons heavier are left out."], "structure": {"cell": {"a": 3.343, "c": 10.093}, "sites": [["Sc", "1a", 0, 0, 0], ["Sc", "2g", 0, 0, 0.3295], ["Ga", "2h", 0.5, 0.5, 0.166], ["Al", "1d", 0.5, 0.5, 0.5]], "relaxed_in": "r²SCAN", "starting_structure": "a calculated one from the Alexandria database"}, "values": {"plasma_frequency_eV": 3.51, "rms_fermi_velocity_1e5_m_per_s": 4.67, "resistivity_times_mean_free_path_1e-16_ohm_m2": 20.5, "lowest_plasma_frequency_eV": 3.29, "highest_plasma_frequency_eV": 3.61, "resistivity_times_mean_free_path_along_best_axis_1e-16_ohm_m2": 20.5, "resistivity_times_mean_free_path_along_worst_axis_1e-16_ohm_m2": 20.7}, "ground_state": {"method": "r²SCAN", "program": "dft", "energy_above_hull_meV_per_atom": 55, "magnetic_order": "none"}, "notes_on_the_results": {"notes": ["The plasma frequency is 3.61 eV in the ab plane and 3.29 along c, with a root mean square of 3.51. On their own k-mesh, these sums have 0.41 states per eV and atom at the Fermi level.", "The resistivity times λ is 20.5 × 10⁻¹⁶ Ω m² in the ab plane and 20.7 along c, with a harmonic mean of 20.5."]}, "run_times": {"this_property": ["r²SCAN single point with band energies, 2 runs (6 atoms, 392 k-points): 10 s (bands at 72 k-points) and 15 s (bands at 180 k-points) on 4 vCPUs (AMD EPYC).", "r²SCAN single point with band energies, 3 runs (6 atoms, 392 k-points): from 8 s to 9 s (both of those: bands at 320 k-points) on 16 vCPUs (AMD EPYC), summing to 25 s.", "BoltzTraP2, band interpolation and Boltzmann transport, 3 runs (6 atoms, 6 bands): from 5 s (72 irreducible k-points) to 7 s (429 irreducible k-points) on 4 vCPUs (Intel Xeon), summing to 18 s.", "Together these used 9.5 vCPU-minutes."]}}